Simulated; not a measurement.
{"formula": "Al2SbAs", "space_group": "P-4m2", "property": "a dopant's or impurity's charge states, levels and formation energy", "of": {"defect": "Ir on Al's site"}, "series": ["Guests on Al's site in Al2SbAs (P-4m2)", "Ir on Al's site in different crystals"], "results": {"r²SCAN+rVV10": {"method": {"name": "r²SCAN+rVV10 supercell at one k-point, searched from several starting structures in PBEsol, corrected for its size, and set against HSE06's band edges, with the energies of the states that are stable or nearly so from a larger supercell of 96 atoms at four k-points", "program": "VASP 6.6.1 for the supercells and the alignment of the band edges, and our DFT code for the host's permittivities, gap in HSE06 and competing phases, with our own scripts for the search, the relaxations and the size correction", "known_error": "As it's run here, against 33 measured levels of 4d and 5d metals on a site (21 in Si or Ge), this method was 0.18 eV off on average, or 14% of the gap (35% at worst), and mostly too high, where guessing mid-gap is 26% off. Any that it didn't find in the gap (5) count as at its edge. That passed our mark. The tests of the method as it's run here weren't blind: the calculation, and our rules for which values count, were refined after results on those cases had been seen, though nothing was fitted to them. Formation energies were checked only for 8 interstitial 3d metals in Si, and were 0.43 eV (16%) from measured ones on average, and mostly too low.", "formation_energies": "They are VASP's, all raised by 0.12 eV, which is our DFT code's difference from it on single points at a charge of 0, each with its own elements. That is because VASP's PAW files here are lighter."}, "values": {"host_band_gap_in_HSE06_eV": 1.33, "stable_charges": [2, 1, 0, -1], "transition_levels": [{"charges": "+2/+1", "above_valence_band_eV": 0.08, "below_conduction_band_eV": 1.25}, {"charges": "+1/0", "above_valence_band_eV": 0.45, "below_conduction_band_eV": 0.88}, {"charges": "0/-1", "above_valence_band_eV": 1.22, "below_conduction_band_eV": 0.11}], "formation_energy_with_fermi_level_at_valence_band_top_eV": {"+2": 2.93, "+1": 3.01, "0": 3.47, "-1": 4.69, "-2": 6.44}, "formation_energy_with_fermi_level_in_mid_gap_eV": 3.47, "growth_for_these_energies": {"favours_the_defect": "most", "chemical_potentials_from_elements_at_0_K_eV": {"Ir": -1.59, "Al": -0.48}, "in_equilibrium_with": ["the phases into which the crystal would decompose, in its place", "elemental Sb", "solid AlSb from the Materials Project", "solid IrAl₂ (structure by analogy)"]}, "unpaired_electrons": {"+2": 0, "+1": 1, "0": 0, "-1": 1}, "capture_of_a_carrier": {"check_of_the_relaxation_energy": {"method": "r²SCAN+rVV10 in VASP, on its own structures, corrected for each cell's size", "in_96_atoms_with_four_k_points_eV": 0.14}, "charge_before": 1, "captures": "electron", "zero_phonon_line_eV": 0.88, "mean_phonon_energy_meV": 27, "huang_rhys_factor": 5.8, "classical_barrier_to_nonradiative_capture_eV": 0.85, "emission_peak_if_radiative_eV": 0.72, "emission_width_at_300_K_eV": 0.22}}, "bader_charges": {"method": "Bader's partition of r²SCAN+rVV10's density in our DFT code, on VASP's structures and spins, in units of e. They are usually much smaller than formal charges.", "by_the_cell's_charge": {"+2": {"guest": -0.42, "atom_that_it_replaces": 1.99, "nearest_neighbours": [{"element": "Sb", "count": 2, "mean_charge": -0.9, "in_the_perfect_crystal": -1.91}, {"element": "As", "count": 2, "mean_charge": -1.31, "in_the_perfect_crystal": -2.06}]}, "+1": {"guest": -0.42, "atom_that_it_replaces": 1.99, "nearest_neighbours": [{"element": "Sb", "count": 2, "mean_charge": -1.0, "in_the_perfect_crystal": -1.91}, {"element": "As", "count": 2, "mean_charge": -1.43, "in_the_perfect_crystal": -2.06}]}, "0": {"guest": -0.45, "atom_that_it_replaces": 1.99, "nearest_neighbours": [{"element": "Sb", "count": 2, "mean_charge": -1.09, "in_the_perfect_crystal": -1.91}, {"element": "As", "count": 2, "mean_charge": -1.55, "in_the_perfect_crystal": -2.06}]}, "−1": {"guest": -0.53, "atom_that_it_replaces": 1.99, "nearest_neighbours": [{"element": "Sb", "count": 2, "mean_charge": -1.19, "in_the_perfect_crystal": -1.91}, {"element": "As", "count": 2, "mean_charge": -1.65, "in_the_perfect_crystal": -2.06}]}}}, "second_code": {"method": "Our DFT code repeated the stable states in r²SCAN+rVV10 as single points on VASP's structures and spins, with its own PAW files and its own energies of the elements. It then searched each for a lower electronic state, with the spin free and the atoms held. The structures, the band edges, any change in a larger supercell and any hydrogen-like estimate are taken from the first calculation, so those aren't checked.", "levels_above_valence_band": {"(+2/+1)": {"VASP_eV": 0.08, "dft_eV": 0.09, "difference_as_percent_of_the_gap": 0.5}, "(+1/0)": {"VASP_eV": 0.45, "dft_eV": 0.47, "difference_as_percent_of_the_gap": 1.0}, "(0/−1)": {"VASP_eV": 1.22, "dft_eV": 1.23, "difference_as_percent_of_the_gap": 0.4}}, "formation_energy_from_the_elements_in_mid_gap": {"VASP_eV": 2.23, "dft_eV": 2.35, "difference_as_percent": 5.3}, "search_by_charge": {"+2": "It found no state more than 0.05 eV lower.", "+1": "It found no state more than 0.05 eV lower.", "0": "It found no state more than 0.05 eV lower.", "−1": "It found no state more than 0.05 eV lower."}}, "g0w0": {"method": "Our DFT code ran G₀W₀ from r²SCAN, without spin–orbit coupling, on the host's own cell, with a k-mesh of 4×4×3, and on the defect's closed shells, with the supercell's 48 sites and one k-point. A closed shell's quasiparticle gives the level with the atoms held, and our own code corrects that for the cell's size, taking its charge as a point. VASP's energy of the relaxation that follows is added where an electron leaves, and subtracted where one arrives. A level that takes several electrons at once is the mean of its steps. These levels weren't converged in the cell's size or checked against measurements, and a d or f level can depend strongly on the functional from which G₀W₀ starts.", "host's_gap_eV": 1.6, "levels": {"(+2/+1)": {"r²SCAN+rVV10's_level_as_percent_of_HSE06's_gap": 6, "G₀W₀'s_level_above_its_valence_band_eV": 0.06, "as_percent_of_its_gap": 3, "steps": [{"from_charge": 2, "to_charge": 1, "G₀W₀'s_level_with_the_atoms_held_eV": 0.08, "r²SCAN+rVV10's_relaxation_energy_eV": 0.11, "change_in_a_larger_supercell_eV": 0.09}]}, "(+1/0)": {"r²SCAN+rVV10's_level_as_percent_of_HSE06's_gap": 34, "G₀W₀'s_level_above_its_valence_band_eV": 0.48, "as_percent_of_its_gap": 30, "steps": [{"from_charge": 0, "to_charge": 1, "G₀W₀'s_level_with_the_atoms_held_eV": 0.31, "r²SCAN+rVV10's_relaxation_energy_eV": 0.13, "change_in_a_larger_supercell_eV": 0.05}]}, "(0/−1)": {"r²SCAN+rVV10's_level_as_percent_of_HSE06's_gap": 92, "G₀W₀'s_level_above_its_valence_band_eV": 1.31, "as_percent_of_its_gap": 82, "steps": [{"from_charge": 0, "to_charge": -1, "G₀W₀'s_level_with_the_atoms_held_eV": 1.45, "change_in_a_larger_supercell_eV": 0.02}]}}}}, "HSE06": {"method": {"name": "HSE06 supercell at one k-point, with the atoms relaxed from where r²SCAN+rVV10 left them after a search in PBEsol, and corrected for its size, with r²SCAN+rVV10's changes of energy in a larger supercell of 96 atoms at four k-points", "program": "Our DFT code, after the semilocal runs in VASP 6.6.1, with our own scripts for the search, the relaxations and the size correction", "known_error": "As it's run here, against 33 measured levels of 4d and 5d metals on a site (21 in Si or Ge), this method was 0.12 eV off on average, or 10% of the gap (32% at worst), and mostly too high, where guessing mid-gap is 26% off. Any that it didn't find in the gap (6) count as at its edge. That passed our mark. The tests of the method as it's run here weren't blind: the calculation, and our rules for which values count, were refined after results on those cases had been seen, though nothing was fitted to them."}, "values": {"host_band_gap_eV": 1.34, "stable_charges": [1, 0, -1], "transition_levels": [{"charges": "+1/0", "above_valence_band_eV": 0.28, "below_conduction_band_eV": 1.06}, {"charges": "0/-1", "above_valence_band_eV": 1.16, "below_conduction_band_eV": 0.18}], "capture_of_a_carrier": {"check_of_the_relaxation_energy": {"method": "r²SCAN+rVV10 in VASP, on its own structures, corrected for each cell's size", "in_96_atoms_with_four_k_points_eV": 0.14}, "charge_before": 1, "captures": "electron", "zero_phonon_line_eV": 1.06, "relaxation_energy_eV": 0.18, "mean_phonon_energy_meV": 26, "huang_rhys_factor": 6.9, "classical_barrier_to_nonradiative_capture_eV": 1.09, "emission_peak_if_radiative_eV": 0.88, "emission_width_at_300_K_eV": 0.24}}}, "DD-RSH-CAM": {"method": {"name": "DD-RSH-CAM supercell at one k-point, with the atoms relaxed from where r²SCAN+rVV10 left them after a search in PBEsol, and corrected for its size, with r²SCAN+rVV10's changes of energy in a larger supercell of 96 atoms at four k-points", "program": "Our DFT code, after the semilocal runs in VASP 6.6.1, with our own scripts for the search, the relaxations and the size correction", "known_error": "As it's run here, against 31 measured levels of 4d and 5d metals on a site (21 in Si or Ge), this method was 0.17 eV off on average, or 13% of the gap (32% at worst), and mostly too high, where guessing mid-gap is 25% off. Any that it didn't find in the gap (6) count as at its edge. That passed our mark. It gave no value for 2 more. The tests of the method as it's run here weren't blind: the calculation, and our rules for which values count, were refined after results on those cases had been seen, though nothing was fitted to them."}, "values": {"host_band_gap_eV": 1.42, "stable_charges": [1, 0, -1], "transition_levels": [{"charges": "+1/0", "above_valence_band_eV": 0.29, "below_conduction_band_eV": 1.13}, {"charges": "0/-1", "above_valence_band_eV": 1.2, "below_conduction_band_eV": 0.22}], "capture_of_a_carrier": {"check_of_the_relaxation_energy": {"method": "r²SCAN+rVV10 in VASP, on its own structures, corrected for each cell's size", "in_96_atoms_with_four_k_points_eV": 0.14}, "charge_before": 1, "captures": "electron", "zero_phonon_line_eV": 1.13, "relaxation_energy_eV": 0.18, "mean_phonon_energy_meV": 25, "huang_rhys_factor": 7.2, "classical_barrier_to_nonradiative_capture_eV": 1.22, "emission_peak_if_radiative_eV": 0.95, "emission_width_at_300_K_eV": 0.24}}}}, "formation_energy_from_the_elements_in_mid_gap": {"about": "The guest comes from its element at 0 K, and any atom that it replaces returns to its own, so no compound limits their chemical potentials. The Fermi level is in the middle of HSE06's gap, and each method has its own lowest charge there. The elements have r²SCAN's structures and magnetic orders in each method, but for weak moments and moves worth under 0.05 eV, and any change that r²SCAN found in a larger supercell is added in each. Unless it's noted otherwise, the r²SCAN and rev-vdW-DF2 values are VASP's, shifted by our DFT code's difference from it on single points in r²SCAN. The HSE06 value comes from the same code and supercells as its levels, with no dispersion forces. The rev-vdW-DF2 value comes from single points in VASP on r²SCAN's structures and spins, at each charge within 0.5 eV of the lowest in r²SCAN. HSE06's and rev-vdW-DF2's formation energies haven't been checked against measurements. HSE06's value rests on elemental Ir, and a hybrid is poorly suited to a metal with partly filled d bands.", "r²SCAN+rVV10": {"program": "VASP, shifted towards our DFT code", "charge": 0, "energy_eV": 2.35}, "HSE06": {"program": "our DFT code", "charge": 0, "energy_eV": 2.06, "by_charge_with_fermi_level_at_valence_band_top_eV": {"+1": 1.79, "0": 2.06, "−1": 3.23}}, "rev-vdW-DF2": {"program": "VASP, shifted towards our DFT code", "charge": 0, "energy_eV": 2.26}, "agreement": {"on_the_sign": "they agree", "spread_eV": 0.29, "spread_as_percent_of_the_mean_size": 13}}, "explaining_quantities": {"about": "These are for the first supercell, and the charges that came out stable, except those whose energy is only an estimate. Each functional relaxes from the last one's structure, and stops once it's predicted to gain under 8 meV more (16 in r²SCAN, after its first step), so distances may be a few hundredths of an Å off its own minimum, or still the last one's. One k-point can split bonds that should be equal, by as much as 6% for a soft centre in a narrow gap, and so a splitting of that size doesn't show a real distortion. A guest's move off its site may be false too. Orbitals are Kohn–Sham ones at the supercell's one k-point, which misses the band edges, and count from that functional's own valence-band top with no correction for the cell's charge, so they aren't transition levels. The nearest atoms needn't all be bonded.", "host_band_edges_on_r²SCAN+rVV10's_structure_with_the_mean_potentials_aligned": {"r²SCAN+rVV10": {"valence_band_top_eV": 0.0, "conduction_band_bottom_eV": 1.02}, "HSE06": {"valence_band_top_eV": -0.25, "conduction_band_bottom_eV": 1.08}}, "host_static_permittivity_in_r²SCAN_principal_values": [11.1, 11.1, 11.2], "r²SCAN+rVV10": {"moments_and_shares": "within VASP's atomic spheres", "nearest_atoms_of_the_replaced_atom_Å": {"As": [2.49, 2.5], "Sb": [2.63, 2.63]}, "by_charge": {"+2": {"nearest_atoms_Å": {"As": [2.4, 2.41], "Sb": [2.55, 2.55]}, "guest_off_its_site_Å": 0.14, "largest_move_of_a_host_atom_Å": 0.17, "the_cell's_moment_μB": 0, "highest_filled_orbital": {"eV": -0.34, "percent_on_the_guest": 3}, "lowest_empty_orbital": {"eV": 0.2, "percent_on_the_guest": 40}}, "+1": {"nearest_atoms_Å": {"As": [2.41], "Sb": [2.57, 2.57]}, "guest_off_its_site_Å": 0.2, "largest_move_of_a_host_atom_Å": 0.19, "the_cell's_moment_μB": 1, "moment_on_the_guest_μB": 0.33, "highest_filled_orbital": {"eV": 0.01, "percent_on_the_guest": 34}, "lowest_empty_orbital": {"eV": 0.37, "percent_on_the_guest": 48}}, "0": {"nearest_atoms_Å": {"Sb": [2.58, 2.58]}, "guest_off_its_site_Å": 0.28, "largest_move_of_a_host_atom_Å": 0.23, "the_cell's_moment_μB": 0, "highest_filled_orbital": {"eV": 0.21, "percent_on_the_guest": 45}, "lowest_empty_orbital": {"eV": 0.93, "percent_on_the_guest": 51}}, "-1": {"nearest_atoms_Å": {"Sb": [2.58, 2.58]}, "guest_off_its_site_Å": 0.26, "largest_move_of_a_host_atom_Å": 0.23, "the_cell's_moment_μB": 1, "moment_on_the_guest_μB": 0.42, "highest_filled_orbital": {"eV": 0.74, "percent_on_the_guest": 52}, "lowest_empty_orbital": {"eV": 1.17, "percent_on_the_guest": 48}}}}, "HSE06": {"moments_and_shares": "Hirshfeld's and Voronoi's, in our DFT code", "nearest_atoms_of_the_replaced_atom_Å": {"As": [2.5, 2.5], "Sb": [2.62, 2.62]}, "by_charge": {"+1": {"nearest_atoms_Å": {"As": [2.4, 2.41], "Sb": [2.56, 2.56]}, "guest_off_its_site_Å": 0.21, "largest_move_of_a_host_atom_Å": 0.2, "the_cell's_moment_μB": 1, "moment_on_the_guest_μB": 0.36, "highest_filled_orbital": {"eV": -0.05, "percent_on_the_guest": 16}, "lowest_empty_orbital": {"eV": 0.68, "percent_on_the_guest": 29}}, "0": {"nearest_atoms_Å": {"As": [2.4, 2.41], "Sb": [2.56, 2.57]}, "guest_off_its_site_Å": 0.32, "largest_move_of_a_host_atom_Å": 0.26, "the_cell's_moment_μB": 0, "highest_filled_orbital": {"eV": 0.09, "percent_on_the_guest": 20}, "lowest_empty_orbital": {"eV": 1.33, "percent_on_the_guest": 31}}, "-1": {"nearest_atoms_Å": {"Sb": [2.55, 2.56]}, "guest_off_its_site_Å": 0.28, "largest_move_of_a_host_atom_Å": 0.27, "the_cell's_moment_μB": 1, "moment_on_the_guest_μB": 0.5, "highest_filled_orbital": {"eV": 0.68, "percent_on_the_guest": 30}, "lowest_empty_orbital": {"eV": 1.56, "percent_on_the_guest": 29}}}}, "DD-RSH-CAM": {"moments_and_shares": "Hirshfeld's and Voronoi's, in our DFT code", "nearest_atoms_of_the_replaced_atom_Å": {"As": [2.5, 2.5], "Sb": [2.62, 2.62]}, "by_charge": {"+1": {"nearest_atoms_Å": {"As": [2.4, 2.41], "Sb": [2.55, 2.55]}, "guest_off_its_site_Å": 0.21, "largest_move_of_a_host_atom_Å": 0.21, "the_cell's_moment_μB": 1, "moment_on_the_guest_μB": 0.37, "highest_filled_orbital": {"eV": -0.1, "percent_on_the_guest": 13}, "lowest_empty_orbital": {"eV": 0.79, "percent_on_the_guest": 28}}, "0": {"nearest_atoms_Å": {"As": [2.4, 2.41], "Sb": [2.56, 2.56]}, "guest_off_its_site_Å": 0.32, "largest_move_of_a_host_atom_Å": 0.27, "the_cell's_moment_μB": 0, "highest_filled_orbital": {"eV": 0.02, "percent_on_the_guest": 17}, "lowest_empty_orbital": {"eV": 1.46, "percent_on_the_guest": 30}}, "-1": {"nearest_atoms_Å": {"Sb": [2.54, 2.54]}, "guest_off_its_site_Å": 0.27, "largest_move_of_a_host_atom_Å": 0.28, "the_cell's_moment_μB": 1, "moment_on_the_guest_μB": 0.55, "highest_filled_orbital": {"eV": 0.63, "percent_on_the_guest": 28}, "lowest_empty_orbital": {"eV": 1.66, "percent_on_the_guest": 27}}}}}, "structure": {"host": {"relaxed_in": "r²SCAN+rVV10", "relaxed_by": "our DFT code", "cell": {"a": 4.179, "c": 5.918}, "sites": [["Al", "2g", 0, 0.5, 0.2691], ["Sb", "1a", 0, 0, 0], ["As", "1c", 0.5, 0.5, 0.5]], "starting_structure": "an ordered model of a disordered alloy, made by putting other elements into a structure from the Materials Project or the Crystallography Open Database and relaxing it with the learned potential PET-OMat"}, "defect_in_r²SCAN+rVV10": {"supercell_vectors_Å": [[-4.179, -8.358, -5.918], [4.179, -8.358, 5.918], [-8.358, 4.179, 5.918]], "the_16_nearest_atoms_from_the_guest_by_charge_Å": {"+2": [["As", -2.1, 0.0, 1.17], ["As", 2.09, -0.02, 1.2], ["Sb", 0.02, 1.99, -1.59], ["Sb", 0.01, -1.99, -1.59], ["Al", -2.09, 2.11, 2.56], ["Al", 2.06, 2.11, 2.6], ["Al", -2.09, -2.13, 2.56], ["Al", 2.06, -2.13, 2.59], ["Al", -0.01, 4.19, -0.04], ["Al", 0.0, -4.2, -0.04], ["Al", 4.23, -0.01, -0.18], ["Al", -4.27, 0.02, -0.16], ["Al", -2.11, 2.04, -3.31], ["Al", -2.13, -2.05, -3.3], ["Al", 2.1, -2.05, -3.34], ["Al", 2.12, 2.06, -3.33]], "+1": [["As", -2.17, 0.0, 1.06], ["As", 2.17, -0.01, 1.08], ["Sb", 0.02, 1.96, -1.66], ["Sb", 0.01, -1.96, -1.66], ["Al", -2.1, 2.09, 2.47], ["Al", 2.08, 2.09, 2.51], ["Al", -2.11, -2.1, 2.47], ["Al", 2.08, -2.1, 2.5], ["Al", -0.01, 4.17, -0.13], ["Al", 0.02, -4.18, -0.13], ["Al", 4.29, -0.01, -0.24], ["Al", -4.33, 0.02, -0.22], ["Al", -2.1, 2.04, -3.34], ["Al", -2.11, -2.04, -3.34], ["Al", 2.1, -2.03, -3.36], ["Al", 2.1, 2.06, -3.36]], "0": [["As", -2.24, -0.01, 0.92], ["As", 2.23, -0.01, 0.95], ["Sb", 0.0, -1.92, -1.72], ["Sb", 0.0, 1.93, -1.72], ["Al", -2.12, 2.05, 2.35], ["Al", 2.1, 2.06, 2.39], ["Al", -2.12, -2.07, 2.36], ["Al", 2.1, -2.07, 2.39], ["Al", -0.02, 4.16, -0.23], ["Al", 0.04, -4.16, -0.24], ["Al", 4.34, -0.01, -0.31], ["Al", -4.38, 0.02, -0.28], ["Sb", -0.02, -2.07, 3.96], ["Sb", -0.02, 2.06, 3.97], ["Al", 2.07, -2.02, -3.41], ["Al", -2.1, -2.04, -3.39]], "-1": [["As", 2.19, -0.01, 1.04], ["As", -2.21, -0.01, 1.01], ["Sb", -0.03, -1.88, -1.77], ["Sb", -0.01, 1.87, -1.78], ["Al", 2.09, 2.04, 2.44], ["Al", -2.14, 2.04, 2.41], ["Al", 2.1, -2.05, 2.43], ["Al", -2.13, -2.05, 2.42], ["Al", -0.03, 4.08, -0.25], ["Al", 0.02, -4.09, -0.24], ["Al", 4.27, 0.0, -0.26], ["Al", -4.32, 0.0, -0.25], ["Al", 2.04, -2.05, -3.42], ["Al", 2.05, 2.06, -3.43], ["Al", -2.07, 2.06, -3.43], ["Sb", -0.02, -2.07, 4.01]]}}}, "notes": {"on all the methods": ["Charges from +2 to −2 were calculated, in a supercell of 48 atoms whose images lie 11.1 Å apart. There, at one mean-value k-point, away from Γ, VASP relaxed 50 defect structures with PBEsol, and then, with r²SCAN+rVV10, the best at each charge that the defect held. A relaxation stops, often at its first step in the second functional, once it is predicted to gain under 4 meV more in the first or 8 meV in the second (16 after its first step), and that gain is counted. One that runs out of steps may have up to 50 meV left. The size correction (after Kumagai and Oba) uses a static permittivity of 11.1 to 11.2 by axis. Of the structures in PBEsol, 28 began from random distortions, at charges of +2, +1, 0, −1 and −2. Where PBEsol left other forms near the best there, the lowest few were relaxed in r²SCAN+rVV10 too. That stage found no clearly lower state that is counted.", "An electron that might trap itself beside it wasn't sought.", "Only the nearest neighbours are listed, so longer bonds may be left out.", "Every value leaves out spin–orbit coupling, which in r²SCAN+rVV10 narrows the host's gap by 0.17 eV (17%). It is strong in the 5d shell of Ir, so any level or spin that involves that shell is less sure.", "The host was relaxed with its symmetry kept. On a coarser k-mesh that both codes took, VASP's gap with the supercell's PAW files differs from our DFT code's in HSE06 by +0.025 eV (+1.9%), and in DD-RSH-CAM by +0.101 eV (+7.2%). The conduction-band bottom is set by our DFT code's gap, so depths below it from VASP's cells would change by as much against VASP's own.", "DD-RSH-CAM's share of exact exchange comes from the electronic permittivity in r²SCAN, and wasn't made self-consistent. Fitted to the screening in the random-phase approximation on r²SCAN's bands, its inverse range is 1.17 Å⁻¹.", "The search can still miss a lower structure. In 91 settled defects of a random sample, twelve further random starting structures at each charge that they held lowered the least energy at some Fermi level by over 0.1 eV in 11, in r²SCAN's first supercell. The median of those falls was 0.4 eV (17% of the gap), and the largest 1.9 eV. Counting unstable charges too, 27 of 424 states fell by over 0.1 eV. This record's values include no such further random structures.", "To scale any error here, 0.1 eV is 7.5% of this crystal's gap in HSE06. The tests and other runs of ours that the methods' notes cite mostly used earlier builds of the programs."], "on r²SCAN+rVV10": ["Aligned by the mean electrostatic potential, HSE06's valence-band top lies 0.25 eV below r²SCAN+rVV10's, and its conduction-band bottom 0.06 eV above r²SCAN+rVV10's, whose gap is 1.02 eV with the supercell's settings. Unless it is said below, a deep level stays put while those edges move, so its depth changes by that edge's shift.", "With r²SCAN+rVV10, VASP also relaxed the states that are stable or nearly so in a larger supercell, of 96 atoms whose images lie 14.5 Å apart, and corrected them likewise. That changed their energies by −0.01 eV at +2, +0.08 eV at +1, +0.19 eV at +1 with the hole trapped, +0.13 eV at 0 and +0.15 eV at −1. In that cell they and the perfect crystal were last relaxed with four k-points in place of one, which by itself changed their energies by up to 0.18 eV, except that a state with a trapped or a widely spread carrier kept one, and takes that change from a state without it. The results include those changes, while the structures and the relaxation that follows a capture are the first cell's. Any other charge takes the change of the nearest one that was repeated without a trapped carrier. Counting from the valence-band top, the first cell alone gave (+1/0) at 0.40 eV; (0/−1) at 1.20 eV. A still larger cell might move the formation energy by up to as much again, either way.", "At a charge of +2, it has 2 As at 2.41 Å and 2 Sb at 2.55 Å, where Al had 2 As at 2.50 Å and 2 Sb at 2.63 Å.", "These energies put the crystal 37 meV per atom above its competing phases of other formulas, so it is taken as level with them, which narrows the chemical potentials' range or fixes them.", "At a charge of +1 the defect can capture an electron from the conduction-band bottom, which frees 0.88 eV. The atoms then move, by 2.2 amu^½ Å in mass-weighted distance, and give 0.15 eV to phonons, so the emission peaks at 0.72 eV. Of that relaxation, 0.03 eV is the correction for the cell's size, mostly for the ions' polarisation beyond it. The motion and its forces are only those within the cell. By the forces that set off that motion, the phonons' mean energy is 27 meV, and so the Huang–Rhys factor is 5.8. That makes the band 0.15 eV wide at half its height in the cold, and 0.22 eV at 300 K. The two states' parabolas cross 0.85 eV up, which is the classical barrier to capture without light. Any error in HSE06's gap passes into these energies. Stiff modes rule the phonons' mean energy, so the Huang–Rhys factor is a lower bound. This isn't the light of a transition within Ir's own d or f shells, which wasn't calculated. In our tests of an earlier version of this method in GaN, emission peaks were 0.15 to 0.9 eV too low, or 4 to 26% of its gap.", "Where Ir has a partly filled d or f shell, its levels are less sure, since r²SCAN misplaces such a shell. That near the valence-band top, and at so high a charge, (+2/+1) may not lie in the gap at all, given the error of the correction for the cell's size.", "The level (+2/+1) lies inside r²SCAN's own valence band, and would leave the gap if it moved with that edge to HSE06's. The level (0/−1) lies so near the conduction-band bottom that the charge −1 may not be stable.", "The chemical potentials rest on energies at 0 K in r²SCAN+rVV10, by our DFT code, of the elements, the host and any competing phases, each relaxed within its symmetry and searched for lower magnetic states in small cells. Those phases were picked from lists of known and predicted crystals by earlier calculations and learned potentials' estimates, so one may have been missed. Unmeasured cells that seem to be only the host with a little of the guest weren't counted.", "The potentials depend on a compound of which our lists have no measured structure. If it isn't really so stable, the defect would usually cost less."], "on HSE06": ["Our DFT code then relaxed the perfect cell and nine of the defect's structures in HSE06, on the same lattice but without dispersion forces. The perfect cell's atoms moved by up to 0.01 Å, which gained 0.01 eV, and the defect's structures were given the same moves beforehand. The valence-band top and the gap of 1.34 eV are HSE06's by our DFT code for the crystal's own cell, whose atoms were relaxed likewise, but on a k-mesh and with its symmetry kept. That widened the gap by 0.01 eV.", "At each structure's end our DFT code searched for a lower electronic state, with the net spin free. The atoms were held in that search, so it can miss a state that is lower only once they have moved. For the states that count it found none more than 0.03 eV lower.", "With r²SCAN+rVV10, VASP also relaxed the states that are stable or nearly so in a larger supercell, of 96 atoms whose images lie 14.5 Å apart, and corrected them likewise. That changed their energies by −0.01 eV at +2, +0.08 eV at +1, +0.13 eV at 0 and +0.15 eV at −1. In that cell they and the perfect crystal were last relaxed with four k-points in place of one, which by itself changed their energies by up to 0.18 eV, except that a state with a trapped or a widely spread carrier kept one, and takes that change from a state without it. HSE06 wasn't run in that cell, and its energies at those charges are given the same changes. Any other charge takes the change of the nearest one that was repeated without a trapped carrier. Where its own hole is spread and not trapped, that state takes the change of the one without it.", "As the Fermi level rises through the gap, the defect's charge goes from +1 to 0, then −1. (+1/0) lies 0.28 eV above the valence-band top and 1.06 eV below the conduction-band bottom. (0/−1) lies 1.16 eV above the valence-band top and 0.18 eV below the conduction-band bottom.", "Counting from the valence-band top, the study from r²SCAN+rVV10's energies, in HSE06's gap of 1.33 eV on r²SCAN's structure, has (+2/+1) at 0.08 eV; (+1/0) at 0.45 eV; (0/−1) at 1.22 eV.", "At a charge of 0, it has 2 As at 2.41 Å and 2 Sb at 2.57 Å, where Al had 2 As at 2.50 Å and 2 Sb at 2.62 Å, and lies 0.3 Å off the site. At a charge of +1, with one unpaired electron and 36% of the atoms' spin on one Ir, it has 2 As at 2.41 Å and 2 Sb at 2.56 Å, where Al had 2 As at 2.50 Å and 2 Sb at 2.62 Å.", "The defect's own relaxation in HSE06 gained 0.01 eV at +2, 0.01 eV at +1, 0.02 eV at 0, 0.01 eV at −1 and 0.01 eV at −2.", "At a charge of +1 the defect can capture an electron from the conduction-band bottom, which frees 1.06 eV. The atoms then move, by 2.7 amu^½ Å in mass-weighted distance, and give 0.18 eV to phonons, so the emission peaks at 0.88 eV. Of that relaxation, 0.03 eV is the correction for the cell's size, mostly for the ions' polarisation beyond it. The motion and its forces are only those within the cell. By the forces that set off that motion, the phonons' mean energy is 26 meV, and so the Huang–Rhys factor is 6.9. That makes the band 0.16 eV wide at half its height in the cold, and 0.24 eV at 300 K. The two states' parabolas cross 1.1 eV up, which is the classical barrier to capture without light. Any error in HSE06's gap passes into these energies. Stiff modes rule the phonons' mean energy, so the Huang–Rhys factor is a lower bound. This isn't the light of a transition within Ir's own d or f shells, which wasn't calculated. This hybrid's light, as it's calculated here, wasn't checked against measurement.", "Where Ir has a partly filled d or f shell, its levels are less sure, since its starting structures and spins come from semilocal functionals, and a hybrid too can misplace such a shell."], "on DD-RSH-CAM": ["Our DFT code then relaxed the perfect cell and nine of the defect's structures in DD-RSH-CAM, on the same lattice but without dispersion forces. The perfect cell's atoms moved by up to 0.01 Å, which gained 0.00 eV, and the defect's structures were given the same moves beforehand. The valence-band top and the gap of 1.42 eV are DD-RSH-CAM's by our DFT code for the crystal's own cell, whose atoms were relaxed likewise, but on a k-mesh and with its symmetry kept. That widened the gap by 0.01 eV. DD-RSH-CAM's share of exact exchange falls from 100% at short range to 11% at long range, which is the inverse of the crystal's electronic permittivity, and is half way between at 0.4 Å.", "At each structure's end our DFT code searched for a lower electronic state, with the net spin free. The atoms were held in that search, so it can miss a state that is lower only once they have moved. For the states that count it found none more than 0.03 eV lower.", "With r²SCAN+rVV10, VASP also relaxed the states that are stable or nearly so in a larger supercell, of 96 atoms whose images lie 14.5 Å apart, and corrected them likewise. That changed their energies by −0.01 eV at +2, +0.08 eV at +1, +0.13 eV at 0 and +0.15 eV at −1. In that cell they and the perfect crystal were last relaxed with four k-points in place of one, which by itself changed their energies by up to 0.18 eV, except that a state with a trapped or a widely spread carrier kept one, and takes that change from a state without it. DD-RSH-CAM wasn't run in that cell, and its energies at those charges are given the same changes. Any other charge takes the change of the nearest one that was repeated without a trapped carrier. Where its own hole is spread and not trapped, that state takes the change of the one without it.", "As the Fermi level rises through the gap, the defect's charge goes from +1 to 0, then −1. (+1/0) lies 0.29 eV above the valence-band top and 1.13 eV below the conduction-band bottom. (0/−1) lies 1.20 eV above the valence-band top and 0.22 eV below the conduction-band bottom.", "Counting from the valence-band top, the study from r²SCAN+rVV10's energies, in HSE06's gap of 1.3 eV, has (+2/+1) at 0.08 eV; (+1/0) at 0.45 eV; (0/−1) at 1.22 eV. That puts (+2/+1) 1.25 eV, (+1/0) 0.88 eV and (0/−1) 0.11 eV below HSE06's conduction-band bottom.", "At a charge of 0, it has 2 As at 2.41 Å and 2 Sb at 2.56 Å, where Al had 2 As at 2.50 Å and 2 Sb at 2.62 Å, and lies 0.3 Å off the site. At a charge of +1, with one unpaired electron and 37% of the atoms' spin on one Ir, it has 2 As at 2.40 Å and 2 Sb at 2.55 Å, where Al had 2 As at 2.50 Å and 2 Sb at 2.62 Å.", "The defect's own relaxation in DD-RSH-CAM gained 0.01 eV at +2, 0.01 eV at +1, 0.03 eV at 0, 0.01 eV at −1 and 0.01 eV at −2.", "At a charge of +1 the defect can capture an electron from the conduction-band bottom, which frees 1.13 eV. The atoms then move, by 2.8 amu^½ Å in mass-weighted distance, and give 0.18 eV to phonons, so the emission peaks at 0.95 eV. Of that relaxation, 0.03 eV is the correction for the cell's size, mostly for the ions' polarisation beyond it. The motion and its forces are only those within the cell. By the forces that set off that motion, the phonons' mean energy is 25 meV, and so the Huang–Rhys factor is 7.2. That makes the band 0.16 eV wide at half its height in the cold, and 0.24 eV at 300 K. The two states' parabolas cross 1.2 eV up, which is the classical barrier to capture without light. Any error in DD-RSH-CAM's gap passes into these energies. Stiff modes rule the phonons' mean energy, so the Huang–Rhys factor is a lower bound. This isn't the light of a transition within Ir's own d or f shells, which wasn't calculated. This hybrid's light, as it's calculated here, wasn't checked against measurement.", "Where Ir has a partly filled d or f shell, its levels are less sure, since its starting structures and spins come from semilocal functionals, and a hybrid too can misplace such a shell."]}, "run_times": ["HSE06 single point, with a search for lower states, in our DFT code, 2 runs (48 atoms): 249 to 367 s each on 8 vCPUs (Intel Xeon).", "HSE06 relaxation, with a search for lower states, in our DFT code, 10 runs (48 atoms): 83 to 1,079 s each on 8 vCPUs (AMD EPYC, Intel Xeon).", "HSE06 band edges of the host in our DFT code, 2 runs (4 atoms): 7 to 8 s each on 16 vCPUs (AMD EPYC).", "HSE06 relaxation of the host's own cell in our DFT code (4 atoms): 9 s on 8 vCPUs (AMD EPYC).", "DD-RSH-CAM single point, with a search for lower states, in our DFT code, 2 runs (48 atoms): 157 to 274 s each on 8 vCPUs (AMD EPYC, Intel Xeon).", "DD-RSH-CAM relaxation, with a search for lower states, in our DFT code, 10 runs (48 atoms): 157 to 2,192 s each on 8 vCPUs (Intel Xeon).", "DD-RSH-CAM band edges of the host in our DFT code, 2 runs (4 atoms): 8 to 14 s each on 16 vCPUs (AMD EPYC, Intel Xeon).", "DD-RSH-CAM relaxation of the host's own cell in our DFT code (4 atoms): 16 s on 8 vCPUs (Intel Xeon).", "HSE06 single point of a reference in our DFT code, 2 runs (1 atoms): 9 to 16 s each on 8 vCPUs (AMD EPYC).", "r²SCAN+rVV10 single point, with a search for lower states, in our DFT code, 5 runs (48 atoms): 99 to 141 s each on 8 vCPUs (AMD EPYC, Intel Xeon).", "r²SCAN+rVV10 single point of a reference in our DFT code, 2 runs (1 atoms): 10 to 13 s each on 8 vCPUs (Intel Xeon).", "G₀W₀ of the host in our DFT code (4 atoms): 20 s on 16 vCPUs (Intel Xeon).", "G₀W₀ of a doped supercell in our DFT code, 2 runs (48 atoms): 130 to 135 s each on 16 vCPUs (AMD EPYC)."]}